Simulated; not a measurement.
{"material": "amorphous SiO₂/largely crystalline HfO₂ with an oxide layer of 50% Be and 50% Nb, at 10.9×10¹⁴ cations/cm²", "family": "thinner and thicker dipole layers between amorphous silica and largely crystalline hafnia", "design": {"dopant": "Nb", "codopant": "Be", "share": 50, "cations": 12}, "added_cations_1e14_per_cm2": {"Be": 5.44, "Nb": 5.44}, "method": "Learned potentials made this structure. NEP89 quenched the two films, and PET-MAD relaxed them, and then, with every mass set to 25 u, melted the middle of the stack at 5000 K, held it at 3200 K for 4.5 ps, cooled it to 1400 K in 9 ps and then to 100 K, and relaxed it. r²SCAN at 500 eV (PAW, Γ point, dipole correction) then relaxed it for up to 12 steps, towards 0.12 eV/Å. Atoms tagged 0 stayed where the potentials put them, and those tagged 2 moved as one body. The undoped stacks' and crystalline oxides' values were calculated beforehand in the DFT code, with the same PAW files. A threshold shift is the vacuum step of a blank, which is the same stack with a layer of HfO₂, less this stack's. The blank's layer has as many cations as this one. What HSE06 adds to the blank is taken from a blank with eight. No cell was tested for whether bonds still join the silica to the hafnia.", "check_against_measurements": "At this dose the method failed its check. With La, Al and Y, mean shifts from the blank were 0.37 V off, where predicting no shift gives 0.29, though the three came out in the measured order. From the stack with no layer, which wasn't the check's zero, they were 0.20 V off. The measured values were interpolated or scaled from other doses, and the other elements and quantities are unchecked at this one. No measured shift was compared for Be. No measured shift was compared for Nb.", "limits": "There is no silicon channel, gate metal or fixed charge, and the layer was put at the interface by hand. The potentials have no explicit long-range electrostatics. PET-MAD's energies favour large dipoles more than r²SCAN's do, so it probably exaggerates differences between layers. The slab's free faces can set its gap. The melt's height is fixed by an assumed volume for each oxide, which the added thickness mostly repeats.", "note": "This is one small glass. Its step scatters from glass to glass by 0.6 to 1.2 V, depending on the layer, so only the mean of many is a prediction. A state's shares are as the DFT code divides it among the atoms, and another division would give other shares.", "zero_of_the_shifts": "The blank only adds HfO₂ to HfO₂, which should shift nothing, yet its vacuum step lies 0.41 ± 0.05 V from that of the stack with no layer, for an unknown cause. So the zero of these shifts is unsure by about that much, and those from the blank were mostly more negative than the measured ones. This layer's mean shift is negative from the blank and positive from the stack with no layer, so the calculation doesn't show which way it moves a threshold.", "threshold_shift_of_all_cells_V": {"mean": -0.128, "standard_error": 0.07, "cells": 126, "mean_from_the_stack_with_no_layer": 0.292}, "left_out_of_the_mean_because": "the gap was under 0.2 eV", "r2SCAN": {"vacuum_step_hafnia_less_silica_eV": -3.955, "slab_gap_eV": 0.025, "highest_filled_state_shares": {"Si": 0.04, "O": 0.95, "Hf": 0.0, "Be": 0.0, "Nb": 0.0}, "lowest_empty_state_shares": {"Si": 0.01, "O": 0.31, "Hf": 0.04, "Be": 0.01, "Nb": 0.64}, "threshold_shift_V": 3.25, "largest_force_left_eV_per_angstrom": 0.106, "dopants": {"Be": {"effective_coordination_number": 3.34, "oxygen_bond_angstrom": 1.571, "share_of_its_oxygens_on_Si": 0.32, "share_of_its_oxygens_on_Hf": 0.53}, "Nb": {"effective_coordination_number": 4.82, "oxygen_bond_angstrom": 1.932, "share_of_its_oxygens_on_Si": 0.28, "share_of_its_oxygens_on_Hf": 0.48}}, "Si_O_Si_bridges": 41, "oxygens_on_one_Si": 14, "O_O_bonds": 0}, "structure_from_the_learned_potentials": {"cell_angstrom": [10.5, 10.5, 30.0], "elements": "Si Si O O Si O Si O O O O O Si O O O Si O O O O Si O O Si O O O O O Si O O O O O O Si O O Si O O O Si O O O O O O Si O Si O O O Si O Si Si O Si Si Si Si Si O Si O Si O O O O Hf O Hf O O Hf O O Hf Hf Hf O Hf Hf O Hf O O O O O O O O Hf Hf O O O Hf Hf O Hf O O O O O Hf O O Hf Hf O O O Hf O O O O O Hf O O O Hf Hf O O O O Hf Hf Hf O O O O Be O O O O Nb Be O O Be Be O O O O Be O O O O Nb Nb O O O Nb Nb Be O Nb O O O", "tags": "111011001010100101001111001110011000111011100111001000000111101000000110222122221111121121111222212122212212221121122211112111211122212211212121111111111111111111111111111111111", "positions_angstrom": [[10.267, 7.926, 11.366], [0.89, 4.94, 11.495], [9.468, 7.885, 10.008], [8.092, 8.083, 7.888], [0.196, 2.745, 9.26], [9.211, 7.81, 12.6], [3.524, 4.917, 7.914], [3.116, 3.634, 6.969], [0.35, 9.465, 11.412], [4.098, 6.416, 5.422], [4.842, 3.526, 11.529], [0.769, 2.7, 5.993], [0.118, 0.57, 11.65], [2.774, 8.664, 6.392], [2.64, 6.227, 7.555], [7.405, 1.436, 10.015], [5.498, 5.743, 6.054], [0.354, 4.089, 10.214], [1.29, 6.825, 5.466], [4.812, 10.078, 5.986], [3.182, 9.517, 12.254], [3.89, 4.694, 11.048], [0.69, 6.572, 11.454], [3.077, 1.049, 10.591], [6.309, 0.128, 6.18], [5.06, 5.32, 7.56], [7.948, 9.537, 14.041], [2.438, 4.649, 11.823], [3.468, 4.632, 9.491], [6.863, 2.955, 7.623], [2.055, 2.389, 6.949], [4.985, 1.902, 9.036], [10.006, 8.354, 16.608], [10.346, 6.828, 7.807], [1.585, 2.335, 8.507], [8.13, 5.674, 8.901], [9.386, 0.844, 12.696], [6.704, 0.439, 11.131], [5.365, 10.288, 10.453], [6.619, 6.899, 5.998], [8.91, 0.345, 14.149], [10.404, 1.493, 10.321], [6.601, 7.571, 12.602], [3.594, 10.123, 8.421], [2.75, 7.057, 6.161], [4.566, 6.161, 11.423], [4.336, 7.577, 13.761], [7.656, 9.673, 11.462], [6.418, 1.572, 5.421], [9.166, 7.465, 5.566], [8.052, 8.498, 18.32], [3.431, 10.082, 6.814], [10.021, 4.987, 6.056], [7.791, 7.989, 6.281], [2.642, 0.963, 6.451], [6.151, 4.342, 5.447], [6.517, 0.387, 7.765], [0.669, 7.659, 15.835], [3.94, 1.506, 13.088], [2.94, 0.584, 12.124], [4.236, 0.564, 9.564], [9.66, 3.036, 7.976], [5.295, 6.645, 12.766], [9.029, 7.041, 8.727], [10.364, 6.546, 6.196], [6.956, 3.012, 5.99], [6.589, 1.735, 8.65], [8.534, 3.008, 5.594], [9.867, 3.431, 6.401], [9.187, 5.404, 18.464], [7.812, 8.613, 12.668], [7.341, 9.453, 5.728], [5.827, 7.435, 24.573], [8.219, 9.184, 22.566], [3.019, 0.434, 24.521], [1.291, 9.293, 20.57], [5.498, 2.185, 22.762], [9.636, 0.431, 23.051], [5.826, 0.435, 24.573], [2.97, 9.186, 22.564], [5.126, 9.19, 20.439], [4.527, 3.898, 16.977], [1.42, 1.014, 12.576], [0.265, 2.227, 20.462], [6.632, 0.807, 18.149], [6.971, 9.184, 24.151], [6.899, 10.416, 19.955], [3.461, 2.218, 20.257], [4.385, 7.435, 23.046], [10.404, 9.109, 19.187], [8.492, 9.128, 20.299], [9.424, 7.392, 20.937], [8.841, 0.213, 17.573], [5.498, 5.684, 22.761], [2.969, 2.186, 22.564], [0.577, 0.431, 24.577], [2.969, 5.688, 22.564], [6.419, 6.078, 18.582], [8.267, 3.935, 24.525], [2.808, 5.027, 17.21], [1.723, 5.682, 24.151], [5.826, 3.936, 24.575], [0.248, 9.183, 22.763], [1.422, 5.253, 18.877], [6.972, 5.684, 24.152], [1.722, 2.182, 24.151], [1.902, 3.529, 20.672], [6.972, 2.183, 24.152], [0.577, 3.932, 24.579], [3.018, 3.934, 24.52], [7.124, 4.236, 20.082], [7.811, 2.457, 17.898], [8.219, 2.186, 22.567], [6.456, 7.692, 17.398], [4.425, 0.508, 20.985], [3.019, 7.435, 24.522], [9.635, 7.432, 23.052], [4.386, 3.935, 23.047], [1.829, 0.882, 20.299], [3.065, 9.056, 19.692], [4.416, 4.187, 20.814], [10.364, 5.787, 20.071], [0.247, 5.682, 22.765], [10.268, 0.239, 15.123], [10.469, 2.366, 18.492], [6.819, 7.854, 20.685], [0.246, 2.183, 22.766], [2.865, 5.605, 20.395], [9.835, 4.027, 20.905], [2.13, 9.82, 17.178], [0.579, 7.432, 24.576], [1.724, 9.181, 24.15], [9.635, 3.932, 23.052], [6.025, 0.35, 16.254], [8.268, 7.435, 24.526], [8.268, 0.433, 24.524], [3.533, 10.053, 14.68], [6.248, 5.935, 20.699], [4.386, 0.436, 23.048], [3.271, 8.222, 17.843], [5.497, 9.185, 22.761], [9.782, 0.342, 20.952], [8.219, 5.686, 22.566], [1.403, 8.73, 14.824], [9.468, 9.103, 17.789], [3.978, 5.836, 15.681], [8.24, 1.477, 15.115], [2.694, 2.883, 18.254], [9.606, 3.564, 15.825], [0.204, 4.568, 14.747], [4.027, 2.463, 17.445], [7.15, 4.552, 16.473], [6.321, 1.298, 12.451], [5.135, 2.318, 12.319], [1.343, 2.337, 17.792], [4.59, 8.253, 16.41], [0.118, 4.361, 12.873], [3.559, 1.55, 16.115], [1.866, 7.045, 16.804], [3.537, 8.889, 13.538], [4.934, 1.765, 18.613], [1.765, 4.251, 15.613], [6.299, 6.747, 15.653], [5.676, 5.296, 13.615], [7.67, 4.394, 18.293], [1.847, 10.497, 15.544], [1.481, 7.114, 20.681], [5.295, 9.005, 18.49], [4.459, 7.12, 20.937], [4.909, 1.127, 14.93], [9.516, 1.639, 16.576], [4.712, 7.222, 15.278], [3.685, 6.319, 18.593], [5.585, 4.759, 15.438], [1.017, 1.654, 16.445], [0.047, 6.392, 14.997], [5.544, 2.862, 14.783]]}, "structure_after_r2SCAN": {"cell_angstrom": [10.5, 10.5, 30.0], "elements": "Si Si O O Si O Si O O O O O Si O O O Si O O O O Si O O Si O O O O O Si O O O O O O Si O O Si O O O Si O O O O O O Si O Si O O O Si O Si Si O Si Si Si Si Si O Si O Si O O O O Hf O Hf O O Hf O O Hf Hf Hf O Hf Hf O Hf O O O O O O O O Hf Hf O O O Hf Hf O Hf O O O O O Hf O O Hf Hf O O O Hf O O O O O Hf O O O Hf Hf O O O O Hf Hf Hf O O O O Be O O O O Nb Be O O Be Be O O O O Be O O O O Nb Nb O O O Nb Nb Be O Nb O O O", "tags": "111011001010100101001111001110011000111011100111001000000111101000000110222122221111121121111222212122212212221121122211112111211122212211212121111111111111111111111111111111111", "positions_angstrom": [[10.229, 7.948, 11.356], [0.858, 4.969, 11.478], [9.478, 7.93, 9.984], [8.092, 8.083, 7.888], [0.195, 2.762, 9.242], [9.138, 7.818, 12.569], [3.524, 4.917, 7.914], [3.116, 3.634, 6.969], [0.298, 9.492, 11.452], [4.098, 6.416, 5.422], [4.803, 3.566, 11.551], [0.769, 2.7, 5.993], [0.043, 0.594, 11.631], [2.774, 8.664, 6.392], [2.64, 6.227, 7.555], [7.394, 1.431, 10.016], [5.498, 5.743, 6.054], [0.355, 4.104, 10.204], [1.29, 6.825, 5.466], [4.812, 10.078, 5.986], [3.11, 9.569, 12.194], [3.837, 4.707, 11.032], [0.662, 6.6, 11.472], [3.021, 1.105, 10.559], [6.309, 0.128, 6.18], [5.06, 5.32, 7.56], [7.801, 9.532, 13.979], [2.398, 4.668, 11.837], [3.42, 4.619, 9.487], [6.863, 2.955, 7.623], [2.055, 2.389, 6.949], [4.982, 1.915, 9.041], [9.714, 8.472, 16.61], [10.346, 6.828, 7.807], [1.585, 2.335, 8.507], [8.13, 5.674, 8.901], [9.272, 0.868, 12.632], [6.656, 0.453, 11.111], [5.298, 10.318, 10.472], [6.619, 6.899, 5.998], [8.681, 0.392, 14.048], [10.382, 1.519, 10.312], [6.526, 7.538, 12.596], [3.594, 10.123, 8.421], [2.75, 7.057, 6.161], [4.474, 6.202, 11.375], [4.21, 7.66, 13.703], [7.572, 9.653, 11.417], [6.418, 1.572, 5.421], [9.166, 7.465, 5.566], [7.718, 8.652, 18.287], [3.431, 10.082, 6.814], [10.021, 4.987, 6.056], [7.791, 7.989, 6.281], [2.642, 0.963, 6.451], [6.151, 4.342, 5.447], [6.517, 0.387, 7.765], [0.359, 7.77, 15.808], [3.882, 1.531, 13.051], [2.86, 0.632, 12.08], [4.198, 0.596, 9.551], [9.66, 3.036, 7.976], [5.162, 6.702, 12.723], [9.029, 7.041, 8.727], [10.364, 6.546, 6.196], [6.956, 3.012, 5.99], [6.589, 1.735, 8.65], [8.534, 3.008, 5.594], [9.867, 3.431, 6.401], [8.863, 5.559, 18.404], [7.727, 8.593, 12.611], [7.341, 9.453, 5.728], [5.446, 7.589, 24.532], [7.839, 9.338, 22.524], [2.639, 0.588, 24.479], [0.962, 9.434, 20.528], [5.117, 2.339, 22.721], [9.256, 0.585, 23.01], [5.446, 0.589, 24.532], [2.589, 9.34, 22.522], [4.768, 9.33, 20.387], [4.227, 4.015, 16.965], [1.342, 1.043, 12.579], [-0.075, 2.378, 20.392], [6.36, 0.942, 18.123], [6.59, 9.338, 24.109], [6.534, 10.54, 19.941], [3.126, 2.347, 20.187], [4.004, 7.589, 23.005], [10.069, 9.247, 19.163], [8.135, 9.263, 20.244], [9.069, 7.533, 20.902], [8.526, 0.352, 17.557], [5.117, 5.838, 22.72], [2.588, 2.34, 22.523], [0.197, 0.585, 24.535], [2.588, 5.842, 22.523], [6.092, 6.221, 18.526], [7.887, 4.089, 24.484], [2.512, 5.16, 17.145], [1.342, 5.836, 24.11], [5.446, 4.09, 24.534], [-0.133, 9.337, 22.722], [1.075, 5.4, 18.847], [6.591, 5.838, 24.11], [1.342, 2.336, 24.11], [1.572, 3.654, 20.616], [6.591, 2.337, 24.11], [0.196, 4.086, 24.538], [2.637, 4.088, 24.478], [6.781, 4.397, 20.062], [7.492, 2.597, 17.92], [7.838, 2.34, 22.526], [6.139, 7.832, 17.323], [4.066, 0.649, 20.95], [2.638, 7.589, 24.481], [9.254, 7.586, 23.01], [4.005, 4.089, 23.006], [1.487, 1.021, 20.27], [2.717, 9.188, 19.644], [4.072, 4.357, 20.78], [10.006, 5.936, 20.009], [-0.134, 5.836, 22.723], [10.005, 0.331, 15.071], [10.181, 2.495, 18.435], [6.46, 7.976, 20.657], [-0.134, 2.337, 22.725], [2.503, 5.759, 20.333], [9.494, 4.176, 20.859], [1.862, 9.937, 17.111], [0.198, 7.586, 24.535], [1.343, 9.335, 24.109], [9.254, 4.086, 23.011], [5.767, 0.386, 16.279], [7.887, 7.589, 24.485], [7.888, 0.587, 24.483], [3.311, 10.12, 14.645], [5.846, 6.069, 20.611], [4.006, 0.59, 23.007], [2.953, 8.367, 17.78], [5.117, 9.339, 22.719], [9.412, 0.507, 20.916], [7.838, 5.84, 22.525], [1.107, 8.813, 14.788], [9.149, 9.256, 17.757], [3.694, 5.922, 15.61], [7.961, 1.499, 15.007], [2.38, 2.988, 18.211], [9.306, 3.614, 15.751], [-0.095, 4.674, 14.699], [3.725, 2.579, 17.418], [6.874, 4.663, 16.461], [6.291, 1.321, 12.427], [5.113, 2.338, 12.302], [1.039, 2.446, 17.721], [4.29, 8.321, 16.359], [0.046, 4.416, 12.854], [3.316, 1.657, 16.104], [1.569, 7.146, 16.764], [3.428, 8.978, 13.492], [4.623, 1.882, 18.585], [1.44, 4.35, 15.614], [6.018, 6.818, 15.635], [5.446, 5.352, 13.615], [7.355, 4.518, 18.27], [1.576, 10.6, 15.442], [1.125, 7.256, 20.659], [4.953, 9.082, 18.462], [4.076, 7.286, 20.91], [4.656, 1.191, 14.942], [9.246, 1.719, 16.458], [4.464, 7.286, 15.23], [3.364, 6.439, 18.564], [5.304, 4.818, 15.412], [0.744, 1.746, 16.381], [-0.284, 6.487, 15.006], [5.326, 2.924, 14.813]]}, "run_times": ["melt and quench of 2 cells with the learned potential PET-MAD, 64 runs (177 atoms): 2,100 to 5,420 s each on 4 vCPUs (AMD EPYC, Intel Xeon).", "r²SCAN relaxation, 127 runs (177 atoms): 115 to 738 s each on 16 vCPUs (AMD EPYC, Intel Xeon).", "HSE06 single point, 4 runs (177 atoms): 435 to 541 s each on 16 vCPUs (AMD EPYC)."]}